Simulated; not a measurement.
{"formula": "Cs2Tl2CdF6", "space_group": "C2/m", "property": "spin–orbit splittings at the band edges", "method": {"name": "r²SCAN with spin–orbit coupling", "program": "dft", "known_error": "In our tests on 11 semiconductors with no atom heavier than tellurium, r²SCAN's split-off energies were typically 5% under the measured ones (in Carrier and Wei, arXiv:cond-mat/0403409), while its gaps are usually too narrow, and its spin splittings have had only one test against measurement (Sakano et al., arXiv:1205.3005)."}, "notes": ["The bands, and so the gap, were made self-consistent with spin–orbit coupling, with no atom moved.", "The crystal has an inversion, which with time reversal keeps every level twofold, so no band's spins are split.", "Coordinates of k are in the reciprocal axes of the conventional cell.", "The remaining notes are on the crystal's structure and ground state.", "Without spin–orbit coupling, the gap in r²SCAN of a halide of Tl or Pb is typically about 10% too narrow.", "With spin–orbit coupling a gap in r²SCAN is usually too narrow, so it needn't be nearer the real one than the gap without."], "structure": {"cell": {"a": 7.208, "b": 12.156, "c": 6.392, "beta": 105.51}, "sites": [["Cs", "4g", 0, 0.3426, 0], ["Tl", "4h", 0, 0.1564, 0.5], ["Cd", "2a", 0, 0, 0], ["F", "4i", 0.1689, 0, 0.7373], ["F", "8j", 0.1773, 0.1335, 0.1908]], "relaxed_in": "r²SCAN", "starting_structure": "a calculated one from the Alexandria database"}, "values": {"r²SCAN_gap_without_the_coupling_eV": 4.25, "r²SCAN_gap_with_the_coupling_eV": 4.09, "valence_top_at": "zone-boundary point k = (0, 0, 0.5)", "conduction_bottom_at": "near k = (0.31, 1, 0.06)", "valence_spin_splitting_meV": 0, "valence_spin_splitting_coefficient_α_eV_Å": 0, "conduction_spin_splitting_meV": 0, "conduction_spin_splitting_coefficient_α_eV_Å": 0}, "ground_state": {"method": "r²SCAN", "program": "dft", "energy_above_hull_meV_per_atom": 79, "magnetic_order": "none"}, "notes_on_the_results": {"notes": ["Without the coupling, neither edge is a threefold level that lies clear of the other bands, so no split-off energy is given."]}, "run_times": {"this_property": ["r²SCAN+SOC single point with band energies (11 atoms, 36 k-points, with a search for the band edges over many further k-points): 17 s on 16 vCPUs (Intel Xeon)."]}}